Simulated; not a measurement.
{"formula": "LiCuPaS3", "space_group": "P2_1/m", "property": "band gap", "method": {"name": "HSE06, without phonons or spin–orbit coupling", "program": "dft", "known_error": "We have no test on such magnets, and in our tests on four magnetic dioxides of actinides HSE06 missed the measured gap by 0.3 eV on average."}, "notes": ["Whether the gap is direct is judged in the zone of the magnetic cell, which is twice as large as the crystal's primitive cell and folds its bands.", "HSE06 with spin–orbit coupling isn't set up here for magnets.", "Spin–orbit coupling, which is left out, splits a partly filled f shell, and may change this gap markedly.", "The remaining notes are on the crystal's structure and ground state.", "Few compounds of Pa have been made, so a missing competing phase is likelier than usual.", "A partly filled 5f shell has several states in r²SCAN, and a calculation can end in one that is up to 0.1 eV per atom above the lowest, with another gap and another ranking of the magnetic orders.", "r²SCAN puts the filled 5f levels of protactinium too high and the empty ones too low, so the real gap may be much wider than r²SCAN's.", "The ground state's two gaps alone don't show whether spin–orbit coupling has inverted the bands.", "r²SCAN can choose the wrong magnetic order, or give one to a crystal that really has none."], "caution": "Some of these results are doubtful; see the notes after them.", "structure": {"cell": {"a": 7.742, "b": 3.675, "c": 8.226, "beta": 103.5}, "sites": [["Li", "2e", 0.1443, 0.25, 0.1504], ["Cu", "2e", 0.5911, 0.25, 0.5902], ["Pa", "2e", 0.6874, 0.25, 0.2289], ["S", "2e", 0.0816, 0.25, 0.8369], ["S", "2e", 0.2685, 0.25, 0.4956], ["S", "2e", 0.5916, 0.25, 0.867]], "relaxed_in": "r²SCAN", "starting_structure": "a calculated one from the Alexandria database"}, "values": {"band_gap_eV": 0.8, "gap_type": "indirect, but nearly direct", "least_direct_gap_eV": 0.83, "band_gap_with_spin_orbit_eV": null, "sizes_of_the_largest_moments_within_atomic_spheres_μB": {"Pa": 0.86}}, "ground_state": {"method": "r²SCAN", "program": "dft", "energy_above_hull_meV_per_atom": 46, "band_gap_eV": 0.22, "band_gap_with_spin_orbit_eV": 0.15, "magnetic_order": "antiferromagnetic"}, "notes_on_the_results": {"notes": ["HSE06's state is the lower of two that were found with the d or f orbitals filled differently, by 7 meV per atom.", "The remaining notes are on the crystal's structure and ground state.", "The ground state's moments on protactinium are the spins alone, without the orbital moments that spin–orbit coupling brings. The real moments on protactinium, and their order, may be quite different, or they may vanish."]}, "run_times": {"this_property": ["HSE06 single point with band energies (24 atoms, 24 k-points, bands at 7 k-points, spin-polarised): 39 min on 16 vCPUs (Intel Xeon).", "HSE06 single point with band energies, 2 runs (24 atoms, 24 k-points, spin-polarised): 17 min (bands at 7 k-points) and 18 min (bands at 10 k-points) on 32 vCPUs (Intel Xeon).", "PBEsol+U single point, 2 runs (24 atoms, 6 k-points, spin-polarised): 52 to 62 s each on 4 vCPUs (Intel Xeon).", "PBEsol+U search for the lowest filling of the orbitals (24 atoms, 6 k-points, spin-polarised, light settings): 8.3 min on 4 vCPUs (Intel Xeon).", "Together these used 29 vCPU-hours."]}}